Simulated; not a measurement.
{"formula": "Sr2LaInTe4", "space_group": "P2/m", "property": "dielectric response", "method": {"name": "r²SCAN perturbation theory for the field, and r²SCAN+rVV10 finite displacements for the vibrations, at 0 K", "program": "dft", "known_error": "In our tests against measurements, in r²SCAN, electronic permittivities of main-group and closed-shell compounds were typically 4% too high (65 crystals), and static ones under 20 were 4% off (85, mostly measured at room temperature)."}, "notes": ["The indices and the reflectance, at normal incidence, hold well below the gap and above the vibrations, and the polarisability is by Clausius and Mossotti's relation. A single permittivity is a mean over directions, and the single index and the reflectance follow from the mean electronic permittivity. The principal indices are listed lowest first, and the birefringence is their spread.", "Tensors have x along a and y in the plane of a and b, and a Born tensor is that of the atom at its site's listed position, with a row for each direction of the field. An element's sites are numbered in the structure's order.", "The listed frequencies are harmonic, at Γ and transverse, with each degenerate set given once. Stability away from Γ wasn't calculated.", "The values leave out spin–orbit coupling."], "caution": "Some of these results are doubtful; see the notes after them.", "values": {"static_permittivity": 15.9, "electronic_permittivity": 7.67, "ionic_permittivity": 8.19, "refractive_index": 2.77, "principal_refractive_indices": [2.665, 2.76, 2.878], "birefringence": 0.213, "reflectance_below_the_gap": 0.22, "electronic_polarisability_Å3_per_formula_unit": 48.1, "static_permittivity_tensor": [[14.7, 0, -0.8], [0, 16.2, 0], [-0.8, 0, 16.7]], "electronic_permittivity_tensor": [[7.24, 0, -0.38], [0, 7.61, 0], [-0.38, 0, 8.15]], "born_charges_e": [{"site": "Sr1", "mean": 2.25, "tensor": [[2.71, 0, 0.36], [0, 2.23, 0], [0.27, 0, 1.83]]}, {"site": "Sr2", "mean": 2.73, "tensor": [[2.96, 0, 0.03], [0, 2.34, 0], [0.05, 0, 2.88]]}, {"site": "La", "mean": 3.68, "tensor": [[3.43, 0, -0.48], [0, 4.03, 0], [-0.72, 0, 3.58]]}, {"site": "In", "mean": 2.19, "tensor": [[1.47, 0, -0.18], [0, 2.34, 0], [-0.05, 0, 2.77]]}, {"site": "Te1", "mean": -2.63, "tensor": [[-2.2, 0, -0.22], [0, -3.03, 0], [-0.5, 0, -2.65]]}, {"site": "Te2", "mean": -2.8, "tensor": [[-3.08, 0, 0.35], [0, -2.44, 0], [0.73, 0, -2.88]]}], "infrared_active_frequencies_cm-1": [42, 44, 62, 64, 68, 80, 84, 102, 110, 111, 114, 121, 122, 140, 147], "permittivity_that_each_adds": [0.09, 0.03, 0.7, 0.09, 0.54, 0.29, 0.1, 0.86, 1.95, 1.58, 1.12, 0.43, 0.07, 0.16, 0.17], "other_optical_frequencies_cm-1": [84, 87, 90, 93, 96, 116], "highest_polar_longitudinal_frequency_cm-1": 163}, "structure": {"cell": {"a": 7.955, "b": 4.69, "c": 8.268, "beta": 108.88}, "sites": [["Sr", "1a", 0, 0, 0], ["Sr", "1f", 0, 0.5, 0.5], ["La", "1e", 0.5, 0.5, 0], ["In", "1g", 0.5, 0, 0.5], ["Te", "2m", 0.2581, 0, 0.758], ["Te", "2n", 0.2532, 0.5, 0.24]], "relaxed_in": "r²SCAN+rVV10", "starting_structure": "a calculated one from the Alexandria database"}, "ground_state": {"method": "r²SCAN+rVV10", "program": "dft", "energy_above_hull_meV_per_atom": 94, "magnetic_order": "none"}, "notes_on_the_results": {"notes": ["The least direct gap is only 0.71 eV in r²SCAN+rVV10, whose gaps are usually too narrow, so the electronic permittivity and the figures that grow with it may be too large. In our tests r²SCAN's ε∞ was 7% above measurement in GaAs, but 29% in Cu₂O, whose band edge has d states.", "Of the 8.19 that the ions add to the mean permittivity, 1.95 comes from the vibration at 110 cm⁻¹ (kinetic energy 46% Te, 33% La and 19% Sr), 1.58 from that at 111 cm⁻¹ (45% Te, 31% Sr and 24% La) and 1.12 from that at 114 cm⁻¹ (44% Sr, 39% Te and 15% La). The lowest vibration that adds 0.1 or more is at 62 cm⁻¹ (59% In, 28% Te and 13% Sr), and adds 0.70. The polar vibrations' mean frequency, weighted by what each adds and taken over inverse squares, is 94 cm⁻¹. That leaves out those under 44 cm⁻¹, which together add only 0.09.", "The lowest optical vibration's kinetic energy is 53% Te, 18% Sr, 17% In and 12% La, and the highest one's 55% Sr and 32% La.", "With so narrow a gap the electronic permittivity can be far off.", "The structure's symmetry forbids piezoelectricity.", "The remaining notes are on the crystal's structure and ground state.", "In r²SCAN+rVV10, a gap as narrow as this crystal's is often half the real one, or less."]}, "run_times": {"this_property": ["r²SCAN+rVV10 finite-difference Γ-point phonons with their ground state (8 atoms, 140 k-points): 59 s on 16 vCPUs (AMD EPYC).", "r²SCAN DFPT permittivity and Born charges with their ground state (8 atoms, 140 k-points, further k-points of its own for the field's response): 70 s on 16 vCPUs (Intel Xeon).", "Together these used 34 vCPU-minutes."]}}